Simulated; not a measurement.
{"material": "amorphous SiO₂/largely crystalline HfO₂ with an oxide layer of 50% Ca and 50% La, at 3.6×10¹⁴ cations/cm²", "family": "thinner and thicker dipole layers between amorphous silica and largely crystalline hafnia", "design": {"dopant": "Ca", "codopant": "La", "share": 50, "cations": 4}, "added_cations_1e14_per_cm2": {"Ca": 1.81, "La": 1.81}, "method": "Learned potentials made this structure. NEP89 quenched the two films, and PET-MAD relaxed them, and then, with every mass set to 25 u, melted the middle of the stack at 5000 K, held it at 3200 K for 4.5 ps, cooled it to 1400 K in 9 ps and then to 100 K, and relaxed it. r²SCAN at 500 eV (PAW, Γ point, dipole correction) then relaxed it for up to 12 steps, towards 0.12 eV/Å. Atoms tagged 0 stayed where the potentials put them, and those tagged 2 moved as one body. The undoped stacks' and crystalline oxides' values were calculated beforehand in the DFT code, with the same PAW files. A threshold shift is the vacuum step of a blank, which is the same stack with a layer of HfO₂, less this stack's. The blank's layer has as many cations as this one. What HSE06 adds to the blank is taken from a blank with eight. No cell was tested for whether bonds still join the silica to the hafnia.", "check_against_measurements": "At this dose the method failed its check. With La, Al and Y, mean shifts from the blank were 0.165 V off, where predicting no shift gives 0.166, though the three came out in the measured order. From the stack with no layer, which wasn't the check's zero, they were 0.05 V off. The measured values were interpolated or scaled from other doses, and the other elements and quantities are unchecked at this one. No measured shift was compared for Ca. Measured with La alone, in other stacks: −55 mV for each 10¹⁴/cm² (Suarez-Segovia et al., IEEE Electron Device Letters), and −0.35 V from a cap of unknown dose (Sato et al., VLSI Symposium 2008).", "limits": "There is no silicon channel, gate metal or fixed charge, and the layer was put at the interface by hand. The potentials have no explicit long-range electrostatics. PET-MAD's energies favour large dipoles more than r²SCAN's do, so it probably exaggerates differences between layers. The slab's free faces can set its gap. The melt's height is fixed by an assumed volume for each oxide, which the added thickness mostly repeats.", "note": "This is one small glass. Its step scatters from glass to glass by 0.6 to 1.2 V, depending on the layer, so only the mean of many is a prediction. A state's shares are as the DFT code divides it among the atoms, and another division would give other shares.", "zero_of_the_shifts": "The blank only adds HfO₂ to HfO₂, which should shift nothing, yet its vacuum step lies 0.21 ± 0.05 V from that of the stack with no layer, for an unknown cause. So the zero of these shifts is unsure by about that much, and those from the blank were mostly more negative than the measured ones.", "threshold_shift_of_all_cells_V": {"mean": -0.35, "standard_error": 0.078, "cells": 127, "mean_from_the_stack_with_no_layer": -0.136}, "r2SCAN": {"vacuum_step_hafnia_less_silica_eV": -1.617, "slab_gap_eV": 3.802, "highest_filled_state_shares": {"O": 0.95, "Si": 0.04, "Hf": 0.0, "Ca": 0.01, "La": 0.0}, "lowest_empty_state_shares": {"O": 0.44, "Si": 0.0, "Hf": 0.55, "Ca": 0.0, "La": 0.01}, "threshold_shift_V": -0.236, "largest_force_left_eV_per_angstrom": 0.061, "dopants": {"Ca": {"effective_coordination_number": 5.21, "oxygen_bond_angstrom": 2.357, "share_of_its_oxygens_on_Si": 0.5, "share_of_its_oxygens_on_Hf": 0.67}, "La": {"effective_coordination_number": 5.26, "oxygen_bond_angstrom": 2.427, "share_of_its_oxygens_on_Si": 0.27, "share_of_its_oxygens_on_Hf": 0.73}}, "Si_O_Si_bridges": 42, "oxygens_on_one_Si": 12, "O_O_bonds": 0}, "structure_from_the_learned_potentials": {"cell_angstrom": [10.5, 10.5, 28.0], "elements": "O O O O Si O Si O O O O O Si O O Si Si Si O Si Si O O O Si O Si O O Si O O O Si O O O O O Si Si O O Si O O O O O Si Si O O O O O O Si Si O Si O O O Si Si O O Si O O Si O O Hf Hf O O O O O O O O O Hf Hf O Hf O Hf Hf Hf Hf O O Hf O Hf O O O O O O O O Hf Hf O Hf Hf Hf O O O Hf O O O O O O Hf O Hf O O O O O O Hf Hf O O O Hf O O O O Hf Hf Ca O O Ca O La O O La", "tags": "101100001101111010111001000011101101111100010001011101000000111001010010112112121122211212111222212212111212222211222221211211111212212111122212111111111", "positions_angstrom": [[3.186, 7.653, 10.527], [8.443, 6.073, 7.946], [6.857, 7.908, 10.856], [2.894, 9.824, 11.741], [9.724, 2.888, 8.428], [2.887, 0.908, 8.132], [4.263, 3.494, 7.1], [10.034, 6.24, 5.936], [0.837, 8.924, 10.279], [10.392, 4.515, 14.257], [4.219, 4.968, 6.433], [9.01, 6.319, 10.621], [3.465, 1.873, 9.428], [4.918, 5.714, 10.354], [8.752, 10.42, 13.995], [7.697, 0.242, 5.958], [0.444, 3.258, 13.364], [8.454, 5.959, 6.313], [2.544, 2.476, 10.681], [2.107, 4.007, 11.251], [6.122, 4.842, 10.966], [3.634, 6.554, 8.295], [2.22, 6.694, 6.131], [9.354, 0.288, 11.449], [1.938, 1.7, 7.046], [7.77, 4.581, 5.723], [6.352, 8.117, 6.217], [4.83, 7.526, 6.073], [7.304, 4.57, 9.849], [5.536, 1.882, 11.523], [7.148, 1.707, 11.502], [3.028, 2.708, 6.344], [8.927, 8.776, 9.045], [8.704, 5.342, 9.375], [8.655, 2.882, 7.24], [9.033, 1.902, 9.536], [2.298, 5.116, 10.069], [6.85, 5.682, 12.202], [4.762, 1.239, 10.185], [8.191, 0.939, 10.533], [7.491, 9.409, 8.6], [9.236, 10.458, 5.514], [0.541, 7.594, 8.031], [9.832, 0.518, 12.975], [6.641, 9.567, 5.485], [3.904, 3.24, 8.692], [10.012, 4.357, 9.062], [7.144, 10.331, 9.912], [6.643, 8.289, 7.8], [3.481, 6.209, 9.834], [7.883, 6.991, 11.627], [0.813, 10.474, 13.242], [7.672, 0.173, 7.592], [9.295, 3.758, 16.444], [0.144, 10.117, 7.799], [0.609, 8.67, 5.63], [5.844, 3.1, 6.929], [0.024, 8.908, 8.879], [0.727, 7.261, 6.431], [7.322, 1.73, 5.405], [9.347, 5.08, 15.432], [0.596, 3.749, 11.808], [1.68, 7.563, 12.622], [1.306, 0.767, 5.874], [0.179, 10.134, 6.168], [2.016, 8.504, 11.347], [0.671, 2.4, 7.847], [8.525, 7.511, 12.988], [3.73, 6.478, 6.697], [7.495, 7.1, 5.671], [5.401, 3.497, 11.512], [7.357, 3.101, 6.312], [9.813, 5.216, 18.93], [1.805, 2.467, 13.79], [7.452, 7.112, 22.167], [3.946, 5.499, 16.656], [4.801, 8.817, 18.928], [8.6, 1.863, 22.594], [4.61, 5.202, 14.744], [8.926, 3.614, 20.782], [7.587, 1.569, 18.094], [2.514, 6.471, 15.666], [3.35, 5.359, 22.592], [0.952, 3.61, 20.589], [0.913, 8.862, 22.547], [0.636, 0.232, 18.399], [3.762, 0.019, 18.421], [8.602, 8.861, 22.595], [8.768, 3.567, 18.403], [6.201, 3.615, 20.582], [2.718, 0.698, 13.267], [5.66, 10.462, 15.096], [2.907, 6.296, 13.662], [7.453, 3.613, 22.168], [3.356, 8.866, 22.591], [6.16, 8.864, 22.536], [4.792, 8.865, 21.061], [5.507, 6.855, 16.493], [10.044, 8.863, 21.072], [3.355, 1.863, 22.59], [7.862, 5.621, 14.959], [3.672, 3.613, 20.774], [3.675, 10.32, 14.684], [4.54, 7.202, 13.111], [4.941, 0.377, 16.946], [3.676, 7.113, 20.782], [2.222, 5.032, 17.979], [4.792, 1.865, 21.061], [7.455, 0.112, 22.168], [0.911, 1.864, 22.549], [10.043, 1.864, 21.074], [2.205, 3.611, 22.171], [5.908, 2.436, 17.29], [10.007, 9.098, 18.961], [8.925, 7.116, 20.776], [6.155, 5.364, 22.539], [2.205, 7.113, 22.172], [6.202, 7.111, 20.58], [0.954, 7.116, 20.588], [4.724, 5.582, 18.809], [3.675, 0.116, 20.774], [2.866, 4.673, 12.516], [2.152, 9.451, 17.982], [2.21, 0.112, 22.173], [7.365, 9.997, 16.297], [5.932, 7.237, 18.438], [2.221, 1.572, 18.31], [10.033, 1.929, 18.975], [4.642, 1.938, 18.993], [0.908, 5.367, 22.54], [6.313, 8.586, 14.412], [8.598, 5.366, 22.591], [4.789, 5.362, 21.063], [6.069, 6.517, 14.335], [6.159, 1.866, 22.535], [4.09, 3.481, 17.021], [6.95, 4.057, 17.794], [2.972, 3.371, 18.702], [7.63, 8.152, 18.199], [8.928, 0.113, 20.782], [0.954, 0.112, 20.592], [6.203, 0.112, 20.582], [8.183, 10.078, 18.09], [10.039, 5.366, 21.067], [5.108, 8.892, 11.648], [9.998, 6.416, 16.108], [4.88, 1.076, 12.77], [8.638, 1.594, 15.523], [6.374, 1.869, 15.402], [8.75, 8.384, 15.01], [9.745, 2.132, 13.425], [9.813, 0.077, 16.907], [0.759, 6.872, 17.987]]}, "structure_after_r2SCAN": {"cell_angstrom": [10.5, 10.5, 28.0], "elements": "O O O O Si O Si O O O O O Si O O Si Si Si O Si Si O O O Si O Si O O Si O O O Si O O O O O Si Si O O Si O O O O O Si Si O O O O O O Si Si O Si O O O Si Si O O Si O O Si O O Hf Hf O O O O O O O O O Hf Hf O Hf O Hf Hf Hf Hf O O Hf O Hf O O O O O O O O Hf Hf O Hf Hf Hf O O O Hf O O O O O O Hf O Hf O O O O O O Hf Hf O O O Hf O O O O Hf Hf Ca O O Ca O La O O La", "tags": "101100001101111010111001000011101101111100010001011101000000111001010010112112121122211212111222212212111212222211222221211211111212212111122212111111111", "positions_angstrom": [[3.146, 7.591, 10.522], [8.443, 6.073, 7.946], [6.827, 7.885, 10.75], [2.899, 9.811, 11.66], [9.724, 2.888, 8.428], [2.887, 0.908, 8.132], [4.263, 3.494, 7.1], [10.034, 6.24, 5.936], [0.836, 8.942, 10.26], [10.28, 4.52, 14.035], [4.219, 4.968, 6.433], [9.002, 6.303, 10.591], [3.473, 1.864, 9.414], [4.874, 5.632, 10.326], [8.677, 10.395, 13.849], [7.697, 0.242, 5.958], [0.352, 3.234, 13.204], [8.454, 5.959, 6.313], [2.535, 2.443, 10.663], [2.031, 3.98, 11.155], [6.106, 4.811, 10.934], [3.634, 6.554, 8.295], [2.22, 6.694, 6.131], [9.355, 0.216, 11.337], [1.938, 1.7, 7.046], [7.77, 4.581, 5.723], [6.352, 8.117, 6.217], [4.83, 7.526, 6.073], [7.29, 4.54, 9.824], [5.571, 1.861, 11.514], [7.18, 1.712, 11.479], [3.028, 2.708, 6.344], [8.926, 8.784, 9.05], [8.694, 5.322, 9.359], [8.655, 2.882, 7.24], [9.032, 1.904, 9.519], [2.253, 5.07, 9.969], [6.811, 5.706, 12.14], [4.77, 1.249, 10.184], [8.187, 0.928, 10.485], [7.491, 9.409, 8.6], [9.236, 10.458, 5.514], [0.541, 7.594, 8.031], [9.792, 0.469, 12.865], [6.641, 9.567, 5.485], [3.904, 3.24, 8.692], [10.012, 4.357, 9.062], [7.11, 10.338, 9.893], [6.643, 8.289, 7.8], [3.449, 6.163, 9.813], [7.864, 7.004, 11.549], [0.775, 10.445, 13.159], [7.672, 0.173, 7.592], [9.202, 3.74, 16.206], [0.144, 10.117, 7.799], [0.609, 8.67, 5.63], [5.844, 3.1, 6.929], [0.024, 8.908, 8.879], [0.727, 7.261, 6.431], [7.322, 1.73, 5.405], [9.24, 5.072, 15.213], [0.507, 3.69, 11.64], [1.591, 7.592, 12.579], [1.306, 0.767, 5.874], [0.179, 10.134, 6.168], [2.003, 8.494, 11.305], [0.671, 2.4, 7.847], [8.544, 7.552, 12.868], [3.73, 6.478, 6.697], [7.495, 7.1, 5.671], [5.416, 3.473, 11.55], [7.357, 3.101, 6.312], [9.716, 5.174, 18.666], [1.712, 2.47, 13.668], [7.374, 7.053, 21.874], [3.85, 5.463, 16.508], [4.74, 8.773, 18.635], [8.522, 1.803, 22.302], [4.476, 5.169, 14.592], [8.848, 3.554, 20.489], [7.478, 1.584, 17.852], [2.402, 6.5, 15.59], [3.272, 5.3, 22.3], [0.875, 3.55, 20.296], [0.836, 8.802, 22.255], [0.553, 0.155, 18.097], [3.675, -0.036, 18.126], [8.524, 8.801, 22.302], [8.654, 3.534, 18.153], [6.123, 3.555, 20.29], [2.637, 0.702, 13.141], [5.566, 10.501, 14.82], [2.773, 6.289, 13.58], [7.375, 3.553, 21.876], [3.278, 8.807, 22.299], [6.082, 8.804, 22.244], [4.714, 8.805, 20.769], [5.409, 6.852, 16.256], [9.966, 8.804, 20.78], [3.277, 1.804, 22.298], [7.753, 5.622, 14.788], [3.594, 3.553, 20.481], [3.549, 10.308, 14.55], [4.401, 7.17, 13.0], [4.843, 0.406, 16.681], [3.598, 7.054, 20.489], [2.143, 4.986, 17.807], [4.714, 1.805, 20.769], [7.378, 0.052, 21.876], [0.833, 1.805, 22.257], [9.965, 1.804, 20.781], [2.127, 3.552, 21.879], [5.793, 2.438, 17.036], [9.917, 9.045, 18.688], [8.847, 7.056, 20.484], [6.077, 5.304, 22.246], [2.127, 7.053, 21.88], [6.124, 7.052, 20.288], [0.876, 7.056, 20.295], [4.659, 5.57, 18.543], [3.597, 0.056, 20.482], [2.73, 4.675, 12.432], [2.066, 9.369, 17.703], [2.132, 0.053, 21.881], [7.227, 10.059, 16.084], [5.901, 7.21, 18.169], [2.116, 1.494, 17.996], [9.925, 1.843, 18.683], [4.521, 1.886, 18.724], [0.83, 5.308, 22.248], [6.193, 8.603, 14.151], [8.52, 5.306, 22.299], [4.711, 5.303, 20.771], [5.93, 6.491, 14.19], [6.081, 1.806, 22.243], [3.963, 3.444, 16.793], [6.849, 4.066, 17.53], [2.826, 3.28, 18.459], [7.563, 8.156, 17.861], [8.85, 0.053, 20.49], [0.876, 0.052, 20.3], [6.125, 0.052, 20.29], [8.087, 10.101, 17.862], [9.961, 5.306, 20.775], [5.115, 8.875, 11.636], [9.907, 6.401, 15.882], [4.946, 0.985, 12.741], [8.524, 1.589, 15.325], [6.286, 1.919, 15.169], [8.61, 8.376, 14.915], [9.678, 2.091, 13.272], [9.697, 0.004, 16.637], [0.729, 6.856, 17.708]]}, "run_times": ["melt and quench of 2 cells with the learned potential PET-MAD, 64 runs (153 atoms): 2,078 to 5,791 s each on 4 vCPUs (AMD EPYC, Intel Xeon).", "r²SCAN relaxation, 127 runs (153 atoms): 92 to 796 s each on 16 vCPUs (AMD EPYC, Intel Xeon).", "HSE06 single point, 4 runs (153 atoms): 467 to 1,190 s each on 16 vCPUs (AMD EPYC, Intel Xeon)."]}